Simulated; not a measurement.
{"formula": "ZrFe4Al", "space_group": "F-43m", "property": "relaxed structure and formation energy", "method": {"name": "r²SCAN", "program": "dft", "known_error": "On magnetic metals in our tests, it missed measured formation enthalpies by 0.08 eV per atom and volumes by 2% on average. Its competing phases and elements may have used one too. Put on one zero, their energies agreed within 0.13 meV per atom in nine of ten, but about one magnetic run in fifty ended in another state."}, "notes": ["A learned potential took the relaxation's first steps, and DFT finished it. No distortion of lower symmetry was looked for, except any that an order of spins or orbitals brings, so the crystal may be unstable against one.", "The hull is built from a list of measured and predicted phases of these elements, in the same method. Most of those were relaxed by a learned potential and then loosely by DFT, which in a few left the potential's cell as it was.", "In our tests the cohesive energies of 22 transition metals missed by 0.4 eV per atom on average, and a compound carries its elements' errors in proportion.", "The states at the Fermi level are averaged over about 0.1 eV.", "The formation energy is relative to ω-Zr (lower in r²SCAN than its usual form), ferromagnetic bcc Fe and fcc Al.", "Our list of phases has no other structure of this formula, so none was compared.", "The relaxed crystal is itself among the listed phases, one from the Materials Project.", "r²SCAN puts the magnetic metals Cr, Fe and Co too low in energy beside many of their compounds, so one that has been made can seem unstable, most of all where that element is among its competing phases. In our tests, the formation energies of CoSb, Co₂P, Zr₂Co, HfCo₂, FeGe, FeSi and Cr₃Si lay about 0.1 to 0.2 eV per atom above measured ones, but those of Pt's alloys with Cr or Fe (CrPt₃, FePt, FePt₃ and Fe₃Pt) lay about as far below.", "r²SCAN can give a metal moments that are too large, or that the real one lacks, and can choose the wrong order."], "values": {"formation_energy_eV_per_atom": -0.186, "energy_above_hull_meV_per_atom": 38, "cohesive_energy_eV_per_atom": 4.84, "band_gap_eV": 0.0, "states_at_fermi_level_per_eV_per_atom": 0.72, "unenhanced_sommerfeld_coefficient_mJ_per_K2_per_mol_of_atoms": 1.7, "density_g_per_cm3": 6.96, "volume_Å3_per_atom": 13.59, "magnetic_order": "ferrimagnetic", "kind_of_order_is_decided_in_this_method": true, "net_moment_μB_per_formula_unit": 7.48, "dimensions_of_bonding": 3, "is_polar": false, "nearest_neighbours_Å": {"Fe–Fe": 2.42, "Fe–Al": 2.85, "Zr–Fe": 2.85}, "neighbours": {"Zr": "12 Fe at 2.85 Å and 4 Al at 2.98 Å", "Fe": "6 Fe (3 at 2.42 and 3 at 2.45 Å), 3 Al at 2.85 Å and 3 Zr at 2.85 Å [icosahedron]", "Al": "12 Fe at 2.85 Å and 4 Zr at 2.98 Å"}, "lowest_mixture_of_other_formulas": [{"formula": "Fe5Al", "space_group": "C2/m", "share_of_atoms": 0.5, "formation_energy_eV_per_atom": -0.138, "structure_is_by_analogy": true}, {"formula": "Zr2Fe3Al", "space_group": "P6_3/mmc", "share_of_atoms": 0.5, "formation_energy_eV_per_atom": -0.31, "structure_is_from": "the Materials Project"}], "energy_above_that_mixture_meV_per_atom": 38}, "structure": {"cell": {"a": 6.883}, "sites": [["Zr", "4a", 0, 0, 0], ["Fe", "16e", 0.6243, 0.6243, 0.6243], ["Al", "4c", 0.25, 0.25, 0.25]], "relaxed_in": "r²SCAN", "before_relaxation": {"source": "a calculated one from the Materials Project", "space_group": "F-43m", "cell": {"a": 6.868}, "sites": [["Zr", "4a", 0, 0, 0], ["Fe", "16e", 0.6242, 0.6242, 0.6242], ["Al", "4c", 0.25, 0.25, 0.25]]}}, "run_times": {"relaxation_and_ground_state": ["r²SCAN single point, 4 runs (6 atoms, spin-polarised): from 13 s (5×5×5 k-mesh) to 51 s (8×8×8 k-mesh, light settings) on 4 vCPUs, summing to 92 s.", "r²SCAN relaxation, 4 runs (spin-polarised, 6 steps): from 14 s to 79 s (both of those: 6 atoms, 8×8×8 k-mesh) on 4 vCPUs, summing to 2.9 min.", "r²SCAN single point, 13 runs: from 5 s (6 atoms, 8×8×8 k-mesh, light settings) to 74 s (12 atoms, 256 k-points, spin-polarised, light settings) on 4 vCPUs, summing to 6.0 min.", "r²SCAN single point with band energies (6 atoms, 10×10×10 k-mesh, bands at 108 k-points, spin-polarised): 36 s on 4 vCPUs (Intel Xeon Platinum 8375C).", "Together these used 44 vCPU-minutes."]}}